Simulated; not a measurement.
{"formula": "SrCaCu2Si2", "space_group": "P-3m1", "property": "Bader charges", "method": {"name": "r²SCAN, with Bader's analysis of the density", "program": "our DFT code", "known_error": "In our tests on over 100 crystals, our DFT code's and VASP's mean charges of an element differed by 0.01 e in the median, and by about 0.3 e at most, in perchlorates, where our DFT code's match a calculation with all the electrons."}, "notes": ["A Bader charge is not an oxidation state: in a salt it's usually smaller, and in an alloy it also counts how the atoms share the space.", "Our own script averages the atoms' charges, and gives any maximum of the density on a bond between two like atoms of a non-metal or metalloid to those atoms.", "Electrons between the atoms, as in an electride, count as an atom's unless the density has a maximum there."], "values": {"mean_charges_e": {"Sr": 1.38, "Ca": 1.43, "Cu": -0.62, "Si": -0.78}, "mean_basin_volumes_Å3": {"Sr": 19.6, "Ca": 14.2, "Cu": 20.4, "Si": 26.7}}, "structure": {"cell": {"a": 4.045, "c": 9.033}, "sites": [["Sr", "1a", 0, 0, 0], ["Ca", "1b", 0, 0, 0.5], ["Cu", "2d", "1/3", "2/3", 0.2629], ["Si", "2d", "1/3", "2/3", 0.7401]], "relaxed_in": "r²SCAN", "starting_structure": "a calculated one from the Alexandria database"}, "ground_state": {"method": "r²SCAN", "program": "our DFT code", "energy_above_hull_meV_per_atom": 30, "magnetic_order": "none"}, "run_times": {"this_property": ["Our DFT code, r²SCAN single point with Bader charges (6 atoms, 882 k-points): 22 s on 4 vCPUs (AMD EPYC)."]}}